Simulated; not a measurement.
{"fragment": "CH3CH(CH3)NC(CH3)NC(CH)CH3", "formula": "C8H14N2", "face": "CoSi(100)", "about": "Part of a network of reactions for the thermal atomic layer deposition of CoSi on itself. The slab was cut from the crystal at rev-vdW-DF2's lattice (a = 4.419 Å), and is 7.5 Å thick, with its lowest 50% of atoms held and Co and Si outermost. In rev-vdW-DF2 it had the lowest surface energy, by only 1 to 3%, of 29 endings of 6 low-index faces that aren't polar, each in its smallest cell, at chemical potentials midway between those of the film's equilibria with its two neighbouring solids. In rev-vdW-DF2's tests of this slab with Cl, CO and an adatom, a finer k-mesh than the energies' moved an energy of adsorption by up to 0.008 eV (0.5%), a wider cell (where the site was the same) by 0.005 eV (0.3%), and more held layers by 0.01 eV (0.7%), where the percentages are of those energies' mean size. The clean slab has no moment in rev-vdW-DF2, but r²SCAN+rVV10 has a magnetic state that is 20 meV an atom lower, which isn't used.", "method": "Plane-wave PAW DFT. rev-vdW-DF2 made the structures and vibrations, from starts that learned potentials proposed, and r²SCAN+rVV10, optB88-vdW and RPBE are single points on those structures. optB88-vdW is close kin to rev-vdW-DF2, so their agreement shows little, and RPBE has no dispersion, so it binds large fragments too weakly. A star marks what is adsorbed. Each fragment is alone in its cell on a clean face, where a film that grows is crowded and rough. Energies are electronic, with no zero-point energy unless they say so. The slab is Co64Si64, with its lowest 64 atoms held, in a cell of 1.56 nm² by 25 Å, with a dipole correction. Its k-mesh is 2×2 shifted for structures and 2×2 shifted for energies, which are extrapolated from a Gaussian smearing of 0.2 eV. Each energy had a search for lower electronic states. rev-vdW-DF2's also tested for a magnet, and the other methods have spin only where it found one. Free molecules and solids were relaxed in rev-vdW-DF2 too, in cells and meshes of their own, and each method has one cutoff for them and the slab. Atoms count as bonded within 1.22 times the sum of their covalent radii plus 0.1 Å, and hollows of different stacking aren't told apart. Wavenumbers are with the slab held still, so by the reduced mass the stretch of a bond to one of its atoms is too low, by up to about half where that atom is much the lighter.", "search": "The learned potential PET-MAD relaxed 112 starts, which were made by docking it at random sites. It then tried 96 changes to the lowest. Another learned potential relaxed 144 more starts. DFT relaxed 4 of the proposed structures.", "known_errors": ["Against 9 binding energies of H, O and small molecules on Ru, Rh and Ir, derived from measurements, the mean absolute error was 0.33 eV (29% of the mean size) in rev-vdW-DF2, 0.49 (43%) in r²SCAN+rVV10, 0.33 (29%) in optB88-vdW and 0.29 (25%) in RPBE. In rev-vdW-DF2, all of them were too strong. RPBE's error is mostly that of NH₃ and two alkanes, which it binds too weakly or not at all. In rev-vdW-DF2, 7 differences between them of over 0.2 eV (0.61 on average) were 25% off, and 100% had the right sign. So rev-vdW-DF2 missed our pass mark (0.2 eV and 25%, with differences under 50% off and 85% right in sign). Trends between faces are barely tested. No measured case had a halogen, a precursor or a large ligand, or was on Mo or a compound.", "A random 75 early fragments were searched again, about three times as hard and from another seed. In rev-vdW-DF2 that found a state over 0.1 eV lower (3% of a mean formation energy) in 6 of them, by at most 0.8 eV. The larger ones among them had had about 50 to 65 starts on PET-MAD, where later ones have 112."], "first_starts_that_became_something_else_on_PET-MAD": {"cyclo[C(CH3)CHN(C(CH3)(NCH(CH3)2))]*": 1, "CH3CH(CH3)NCCH3* + CH3C(CH)N*": 1, "CH3CH(CH3)NC(CH3)CHC(CH3)N*": 1}, "formation_energy_eV": {"reaction": "8 CH4(g) + 2 NH3(g) → CH3CH(CH3)NC(CH3)NC(CH)CH3* + 12 H2(g)", "rev-vdW-DF2": 6.35, "r²SCAN+rVV10": 7.19, "optB88-vdW": 6.28, "RPBE": 10.08, "range": "3.80 eV, 51% of their mean size (0.91 eV without RPBE)", "signs": "agree"}, "in_rev-vdW-DF2": {"bonded": "C to 1 Co and 1 Si; C to 1 Co; N to 1 Co and 1 Si; N to 1 Co", "bonds_to_the_slab_Å": {"C1–Si(s)": [1.87], "C1–Co(s)": [2.02], "C3–Co(s)": [2.08], "N8–Si(s)": [1.96], "N8–Co(s)": [2.01], "N14–Co(s)": [1.97]}, "own_bonds_Å": {"C1–C3": 1.43, "C3–C4": 1.51, "C3–N8": 1.52, "N8–C9": 1.45, "C9–C10": 1.51, "C9–N14": 1.3, "N14–C15": 1.5, "C15–C17": 1.53, "C15–C21": 1.53}, "bader_charge_e": -1.53, "bader_charges_e": {"C1": -0.82, "C3": 0.12, "C4": 0.03, "N8": -1.22, "C9": 0.91, "C10": 0.02, "N14": -1.08, "C15": 0.32, "C17": 0.02, "C21": 0.01}, "work_function_eV": {"clean": 4.79, "with_it": 3.88}, "d_band_centre_of_the_bonded_atoms_when_clean_eV": -1.15, "largest_move_of_a_slab_atom_Å": 0.16, "wavenumbers_cm-1": "56 96 119 131 160 177 189 197 218 232 244 254 284 310 321 340 386 406 458 480 533 559 627 639 679 752 779 805 863 898 927 931 943 987 1003 1011 1016 1094 1115 1130 1148 1188 1300 1303 1341 1346 1348 1358 1364 1412 1418 1420 1423 1431 1434 1440 1447 1516 2919 2934 2934 2937 2961 2973 3003 3005 3006 3010 3013 3016 3032 3047", "poses_and_their_eV_above_it_on_the_structures_mesh": [["C to 1 Co and 1 Si; C to 1 Co; N to 1 Co and 1 Si; N to 1 Co", 0.0], ["C to 1 Co and 1 Si; N to 1 Si; N to 1 Co", 0.02], ["C to 1 Co and 1 Si; C to 1 Co; N to 1 Co and 1 Si; N to 1 Co", 0.13]], "structure_Å": "C1 0.00 0.00 1.49; H2 -0.79 -0.16 2.23; C3 0.83 1.16 1.58; C4 0.66 2.21 2.65; H5 -0.41 2.47 2.73; H6 1.21 3.13 2.39; H7 1.00 1.87 3.64; N8 2.25 0.91 1.08; C9 2.86 0.02 2.04; C10 3.36 0.70 3.29; H11 3.46 1.78 3.11; H12 2.68 0.56 4.15; H13 4.34 0.31 3.58; N14 2.90 -1.26 1.84; C15 3.26 -2.10 3.03; H16 3.08 -1.49 3.92; C17 2.30 -3.29 3.14; H18 2.47 -4.04 2.35; H19 1.25 -2.96 3.08; H20 2.46 -3.78 4.12; C21 4.73 -2.52 3.03; H22 5.39 -1.65 2.94; H23 4.96 -3.04 3.97; H24 4.95 -3.20 2.19; Si(s) 0.43 -1.15 0.08; Co(s) -0.50 1.24 -0.03; Co(s) 1.98 0.40 -0.84; Si(s) 3.49 2.09 0.13; Co(s) 2.65 -2.05 0.05"}, "run_times": ["a search for a fragment's poses with the learned potential PET-MAD (152 atoms): 1,527 s on 16 vCPUs (Intel Xeon).", "relaxations with a learned potential, and not DFT (152 atoms): 52 s on one shared H100.", "rev-vdW-DF2 relaxation of a slab, 5 runs (128 to 152 atoms): 64 to 745 s each on 16 vCPUs (AMD EPYC, Intel Xeon).", "rev-vdW-DF2 single point on a slab, with a search for lower electronic states, 4 runs (128 to 152 atoms): 55 to 2,509 s each on 16 vCPUs (AMD EPYC).", "r²SCAN+rVV10 single point on a slab, with a search for lower electronic states, 2 runs (128 to 152 atoms): 196 to 986 s each on 16 vCPUs (AMD EPYC, Intel Xeon).", "optB88-vdW single point on a slab, with a search for lower electronic states, 2 runs (128 to 152 atoms): 54 to 63 s each on 16 vCPUs (AMD EPYC).", "RPBE single point on a slab, with a search for lower electronic states, 2 runs (128 to 152 atoms): 44 to 47 s each on 16 vCPUs (AMD EPYC).", "rev-vdW-DF2 force constants of an adsorbate by finite differences in the DFT code, 4 runs (152 atoms): 1,308 to 2,318 s each on 16 vCPUs (AMD EPYC, Intel Xeon)."]}